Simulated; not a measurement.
{"formula": "Sr2CdGe2OS6", "space_group": "P-42_1m", "property": "relaxed structure and ground state", "method": {"name": "r²SCANh", "program": "dft", "in_general": "The crystal is relaxed with density functional theory in a plane-wave PAW code, using r²SCANh, a hybrid of r²SCAN with a tenth of exact exchange, with spin. DFT starts from a learned potential's guess (PET-MAD or PET-OMat) where that lies near the starting structure, and from the starting structure too where the guess goes far. A few collinear magnetic orders are tried wherever a moment survives, and the relaxation keeps the starting symmetry unless such an order lowers it. All this is at 0 K, for perfectly ordered crystals, without zero-point energy, spin–orbit coupling, a Hubbard U or long-range dispersion forces. Here r²SCAN relaxes each crystal first and searches its magnetic orders. r²SCANh then relaxes it again on a coarser k-mesh, and its energy is corrected to the usual mesh by the change that r²SCAN shows between the two. That leaves an error of about 2 meV per atom in an insulator, and up to 20 in a metal. Where both functionals give a crystal no moments and a gap of over 0.15 eV, and r²SCAN shows that the coarser mesh displaces its structure, that is corrected in the same way."}, "values": {"volume_Å3_per_atom": 24.2, "density_g_per_cm3": 3.67, "formation_energy_eV_per_atom": -1.439, "band_gap_eV": 3.62, "least_direct_gap_eV": 3.69, "magnetic_order": "none"}, "structure": {"cell": {"a": 9.65, "c": 6.238}, "sites": [["Sr", "4e", 0.1559, 0.6559, 0.4877], ["Cd", "2a", 0, 0, 0], ["Ge", "4e", 0.3765, 0.8765, 0.0946], ["O", "2c", 0, 0.5, 0.7898], ["S", "4e", 0.3665, 0.8665, 0.7509], ["S", "8f", 0.062, 0.1854, 0.7354]], "relaxed_in": "r²SCANh", "starting_structure": "a measured one from the Crystallography Open Database", "before_relaxation": {"space_group": "P-42_1m", "cell": {"a": 9.608, "c": 6.208}, "sites": [["Sr", "4e", 0.1563, 0.6563, 0.4885], ["Cd", "2a", 0, 0, 0], ["Ge", "4e", 0.3757, 0.8757, 0.0952], ["O", "2c", 0, 0.5, 0.7896], ["S", "4e", 0.3658, 0.8658, 0.75], ["S", "8f", 0.0624, 0.1842, 0.734]]}}, "measured": ["The calculation began from the structure of COD 7245028 (Tian et al., RSC Advances, 2022, doi:10.1039/D2RA02605H)."], "notes_on_the_results": {"notes": ["Relaxed Sr₂CdGe₂OS₆: space group P-42_1m, 24 atoms in the primitive cell, 24.20 Å³ per atom, 3.67 g/cm³", "Neighbours: Sr has 1 O at 2.84 Å and 7 S at 3.03 to 3.31 Å. Cd has 4 S at 2.51 Å [CdS₄ tetrahedron, angles 98 to 116°]. Ge has 1 O at 1.83 Å and 3 S (1 at 2.15 and 2 at 2.21 Å) [GeOS₃ tetrahedron, angles 100 to 117°]. O has 2 Ge at 1.83 Å (134° apart) and 2 Sr at 2.84 Å. S1 has 1 Ge at 2.15 Å and 3 Sr (2 at 3.17 and 1 at 3.31 Å). S2 has 1 Ge at 2.21 Å, 1 Cd at 2.51 Å (Ge–S–Cd 110°) and 2 Sr at 3.03 and 3.07 Å. The shortest Ge–Ge distance is 3.37 Å, Sr–Ge 3.76 Å and Cd–Ge 3.87 Å.", "Formation energy: −1.439 eV per atom, from fcc Sr (space group Fm-3m, ferromagnetic in the lowest state that our search found in r²SCANh, unlike the real metal; the moments lower it by about 15 meV per atom), hcp Cd (space group P6_3/mmc), Ge (space group Fd-3m), O₂ molecules and orthorhombic S₈ (space group Fddd).", "Magnetism: no moments.", "r²SCAN had relaxed the crystal to 24.29 Å³ per atom.", "Band gap (r²SCANh): 3.62 eV, indirect, from Z to Γ. The least direct gap is 3.69 eV, at Γ. On this structure r²SCAN's gap is 2.95 eV, and its least direct gap is 3.02 eV."]}, "run_times": {"this_calculation": ["The learned potential PET-MAD, first guess at the structure, which DFT may not use (24 atoms): 12 s on 4 vCPUs (AMD EPYC).", "r²SCAN single point, 4 runs (24 atoms): from 8 s (8 k-points) to 81 s (16 k-points, spin-polarised) on 4 vCPUs, summing to 2.3 min.", "r²SCAN relaxation (24 atoms, 16 k-points, 5 steps): 24 s on 4 vCPUs (AMD EPYC).", "r²SCANh relaxation (24 atoms, 8 k-points, 4 steps): 43 s on 16 vCPUs (AMD EPYC).", "r²SCAN single point with band energies, 2 runs (24 atoms, 16 k-points): 10 s (bands at 17 k-points) and 17 s (bands at 36 k-points) on 16 vCPUs (AMD EPYC).", "r²SCANh single point with band energies (24 atoms, 16 k-points, bands at 2 k-points): 52 s on 16 vCPUs (AMD EPYC).", "Together these used 44 vCPU-minutes."]}}